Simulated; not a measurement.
{"formula": "Y3NiAlS7", "space_group": "P6_3", "property": "phonon spectrum", "method": {"name": "harmonic phonons by finite displacements in r²SCAN", "program": "The DFT code for the forces and phonopy 4.13 for the interpolation, with our own scripts for the force constants and sums", "known_error": "In our tests of r²SCAN on magnetic insulators, mostly with a U, the highest optical frequency at Γ, without any longitudinal shift, was typically 1% from the measured one and at worst 35% (17 crystals), and the entropy, which lacks the spins' part, up to 22% too low (4)."}, "notes": ["The force constants are from frozen waves at 4 distinct wavevectors, on a superlattice that is at least 12 Å across.", "The LO–TO splitting is from Born charges and ε∞ found by perturbation theory with PBEsol+U, on the crystal as relaxed in PBEsol+U, with a U of 6.2 eV on Ni, so the longitudinal modes and the highest frequency are less sure than the rest.", "The optical frequencies at Γ are without the shift of the longitudinal modes.", "The sums over the modes are given whether or not the crystal survives to each temperature, and leave out anharmonicity, thermal expansion and the spins' part.", "An instability between the calculated wavevectors could be missed, as could a weak one to a uniform strain.", "The Debye temperature is that of a Debye spectrum with the same mean frequency, and can lie far from the usual one, which rests on the sound waves.", "The dispersion's lines are in the reciprocal axes of the conventional cell, and run from Γ up to the wave that doubles the primitive cell. A point with * is interpolated, which is least sure for the lowest branches, and can make a real mode imaginary. At ζ = 0 the longitudinal modes have their shift for that direction.", "The remaining notes are on the crystal's structure and ground state.", "r²SCAN can choose the wrong magnetic order, or give one to a crystal that really has none."], "caution": "The crystal's structure or ground state is in some doubt; see the notes after the results.", "values": {"has_imaginary_modes": false, "highest_frequency_cm-1": 499, "optical_frequencies_at_gamma_cm-1": [62, 90, 90, 92, 101, 103, 103, 112, 112, 113, 114, 114, 122, 122, 132, 132, 142, 142, 155, 156, 156, 161, 161, 168, 170, 179, 189, 194, 198, 198, 208, 208, 213, 213, 215, 217, 217, 228, 234, 234, 235, 235, 241, 246, 248, 248, 253, 253, 259, 264, 264, 271, 276, 276, 280, 292, 292, 296, 297, 297, 305, 366, 370, 446, 446, 461, 461, 482, 487], "highest_longitudinal_frequency_at_gamma_cm-1": 498, "frequencies_at_zone_boundary_cm-1": {"M": [52, 53, 58, 64, 85, 86, 91, 93, 96, 99, 102, 111, 111, 114, 116, 124, 124, 128, 138, 140, 141, 154, 154, 160, 166, 167, 172, 173, 185, 187, 195, 196, 199, 203, 205, 208, 208, 214, 220, 222, 228, 230, 234, 237, 241, 241, 244, 249, 251, 252, 253, 256, 264, 270, 271, 279, 279, 294, 295, 296, 303, 303, 309, 309, 368, 368, 446, 457, 461, 465, 483, 485], "A": [70, 70, 74, 74, 81, 81, 85, 85, 87, 87, 118, 118, 119, 119, 123, 123, 133, 133, 136, 136, 142, 142, 149, 149, 161, 161, 164, 164, 180, 180, 200, 200, 202, 202, 214, 214, 217, 217, 220, 220, 227, 227, 234, 234, 239, 239, 250, 250, 251, 251, 255, 255, 262, 262, 274, 274, 283, 283, 286, 286, 304, 304, 306, 306, 375, 375, 453, 453, 453, 453, 497, 497], "L": [70, 70, 81, 81, 86, 86, 89, 89, 98, 98, 104, 104, 114, 114, 125, 125, 132, 132, 133, 133, 140, 140, 149, 149, 163, 163, 168, 168, 189, 189, 202, 202, 204, 204, 209, 209, 215, 215, 221, 221, 226, 226, 233, 233, 234, 234, 237, 237, 251, 251, 259, 259, 265, 265, 273, 273, 279, 279, 292, 292, 300, 300, 310, 310, 375, 375, 453, 453, 454, 454, 495, 495]}, "dispersion_cm-1": {"(ζ, 0, 0)": {"ζ = 0": [0, 0, 0, 62, 89, 89, 92, 101, 103, 103, 112, 112, 113, 114, 117, 122, 122, 132, 133, 142, 142, 155, 156, 156, 161, 168, 169, 170, 179, 189, 194, 198, 198, 208, 208, 213, 213, 215, 217, 228, 230, 234, 235, 235, 241, 246, 247, 248, 250, 253, 253, 259, 264, 264, 271, 276, 280, 292, 292, 296, 297, 297, 305, 314, 366, 370, 446, 460, 461, 461, 482, 487], "ζ = 1/4*": [31, 32, 50, 65, 86, 88, 88, 93, 98, 102, 107, 110, 114, 115, 119, 121, 122, 133, 135, 142, 143, 153, 155, 159, 161, 168, 169, 175, 182, 184, 195, 198, 199, 205, 208, 210, 211, 215, 218, 225, 228, 232, 235, 237, 240, 242, 247, 248, 250, 252, 254, 258, 264, 267, 272, 276, 280, 293, 294, 295, 299, 303, 305, 313, 367, 369, 446, 458, 461, 464, 483, 486], "ζ = 1/2": [52, 53, 58, 64, 85, 86, 91, 93, 96, 99, 102, 111, 111, 114, 116, 124, 124, 128, 138, 140, 141, 154, 154, 160, 166, 167, 172, 173, 185, 187, 195, 196, 199, 203, 205, 208, 208, 214, 220, 222, 228, 230, 234, 237, 241, 241, 244, 249, 251, 252, 253, 256, 264, 270, 271, 279, 279, 294, 295, 296, 303, 303, 309, 309, 368, 368, 446, 457, 461, 465, 483, 485]}, "(ζ, ζ, 0)": {"ζ = 0": [0, 0, 0, 62, 89, 89, 92, 101, 103, 103, 112, 112, 113, 114, 117, 122, 122, 132, 133, 142, 142, 155, 156, 156, 161, 168, 169, 170, 179, 189, 194, 198, 198, 208, 208, 213, 213, 215, 217, 228, 230, 234, 235, 235, 241, 246, 247, 248, 250, 253, 253, 259, 264, 264, 271, 276, 280, 292, 292, 296, 297, 297, 305, 314, 366, 370, 446, 460, 461, 461, 482, 487], "ζ = 1/3*": [56, 63, 64, 64, 77, 77, 90, 90, 101, 103, 105, 105, 114, 117, 117, 121, 125, 125, 137, 141, 141, 151, 161, 161, 167, 167, 169, 169, 187, 187, 198, 198, 198, 203, 203, 203, 211, 211, 224, 224, 225, 235, 235, 235, 237, 244, 246, 246, 249, 249, 252, 258, 267, 267, 272, 279, 279, 293, 298, 300, 300, 305, 305, 311, 368, 368, 446, 459, 459, 465, 484, 484], "ζ = 1/2": [52, 53, 58, 64, 85, 86, 91, 93, 96, 99, 102, 111, 111, 114, 116, 124, 124, 128, 138, 140, 141, 154, 154, 160, 166, 167, 172, 173, 185, 187, 195, 196, 199, 203, 205, 208, 208, 214, 220, 222, 228, 230, 234, 237, 241, 241, 244, 249, 251, 252, 253, 256, 264, 270, 271, 279, 279, 294, 295, 296, 303, 303, 309, 309, 368, 368, 446, 457, 461, 465, 483, 485]}, "(0, 0, ζ)": {"ζ = 0": [0, 0, 0, 62, 89, 89, 92, 102, 103, 103, 112, 112, 113, 114, 114, 122, 122, 132, 132, 142, 142, 155, 156, 156, 161, 161, 168, 170, 179, 194, 198, 198, 207, 208, 208, 213, 213, 217, 217, 228, 234, 234, 235, 235, 237, 246, 248, 248, 253, 253, 253, 259, 264, 264, 276, 276, 276, 280, 292, 292, 297, 297, 305, 314, 369, 370, 446, 446, 461, 461, 487, 498], "ζ = 1/4*": [42, 42, 68, 75, 81, 86, 89, 91, 93, 102, 102, 112, 114, 115, 117, 123, 123, 136, 137, 137, 144, 145, 159, 161, 161, 161, 170, 173, 177, 181, 198, 200, 202, 208, 209, 212, 216, 218, 220, 224, 225, 231, 233, 236, 236, 242, 242, 248, 251, 256, 257, 259, 262, 265, 270, 276, 281, 282, 285, 293, 301, 304, 305, 308, 372, 373, 448, 448, 458, 459, 491, 499], "ζ = 1/2": [70, 70, 74, 74, 81, 81, 85, 85, 87, 87, 118, 118, 119, 119, 123, 123, 133, 133, 136, 136, 142, 142, 149, 149, 161, 161, 164, 164, 180, 180, 200, 200, 202, 202, 214, 214, 217, 217, 220, 220, 227, 227, 234, 234, 239, 239, 250, 250, 251, 251, 255, 255, 262, 262, 274, 274, 283, 283, 286, 286, 304, 304, 306, 306, 375, 375, 453, 453, 453, 453, 497, 497]}}, "density_of_states": {"bin_width_cm-1": 25, "percent_of_modes": [0, 1, 4, 8, 10, 8, 8, 5, 12, 12, 9, 7, 5, 0, 3, 0, 0, 1, 4, 3]}, "mean_frequency_cm-1": 217, "mean_frequency_by_element_cm-1": {"Y": 136, "Ni": 153, "Al": 344, "S": 243}, "debye_temperature_of_the_mean_frequency_K": 417, "widest_gap_cm-1": 71, "branch_groups": [{"branches": 64, "range_cm-1": [0, 314], "kinetic_energy_percent": {"S": 59, "Y": 28}}, {"branches": 2, "range_cm-1": [366, 375], "kinetic_energy_percent": {"S": 99}}, {"branches": 4, "range_cm-1": [446, 465], "kinetic_energy_percent": {"Al": 56, "S": 43}}, {"branches": 2, "range_cm-1": [482, 499], "kinetic_energy_percent": {"Al": 62, "S": 38}}], "zero_point_energy_meV_per_atom": 40.4, "vibrational_free_energy_meV_per_atom": {"50 K": 40, "100 K": 37, "200 K": 23, "298 K": -2, "600 K": -119, "1000 K": -332}, "vibrational_entropy_J_per_K_mol_atoms": {"50 K": 2.2, "100 K": 8.2, "200 K": 19.7, "298 K": 28.3, "600 K": 44.7, "1000 K": 57.2}, "isochoric_heat_capacity_J_per_K_mol_atoms": {"50 K": 4.9, "100 K": 12.8, "200 K": 20.0, "298 K": 22.4, "600 K": 24.3, "1000 K": 24.7}, "isochoric_specific_heat_at_298_K_J_per_g_K": 0.467, "mean_on_site_force_constant_N_per_m": {"Y": 118, "Ni": 89, "Al": 224, "S": 126}, "rms_displacement_along_one_axis_at_298_K_Å": {"Y": 0.09, "Ni": 0.091, "Al": 0.087, "S": 0.088}, "rms_displacement_along_one_axis_at_0_K_Å": {"Y": 0.041, "Ni": 0.046, "Al": 0.05, "S": 0.051}, "rms_displacement_by_axis_at_298_K_Å": {"Y": {"c": 0.09, "perpendicular to c": 0.09}, "Ni": {"c": 0.092, "perpendicular to c": 0.09}, "Al": {"c": 0.076, "perpendicular to c": 0.091}, "S": {"c": 0.087, "perpendicular to c": 0.089}}}, "structure": {"cell": {"a": 9.578, "c": 6.148}, "sites": [["Y", "6c", 0.1545, 0.3769, 0], ["Ni", "2a", 0, 0, 0.3337], ["Al", "2b", "1/3", "2/3", 0.4258], ["S", "2b", "1/3", "2/3", 0.7883], ["S", "6c", 0.0907, 0.5694, 0.2717], ["S", "6c", 0.1003, 0.2314, 0.5945]], "relaxed_in": "r²SCAN", "starting_structure": "a calculated one from the Materials Project"}, "ground_state": {"method": "r²SCAN", "program": "dft", "energy_above_hull_meV_per_atom": 4, "magnetic_order": "antiferromagnetic"}, "notes_on_the_results": {"notes": ["The zone's boundary is listed only where a wave doubles the cell. The softest mode there has 65% of its kinetic energy on Y and 30% on S, and moves the atoms mostly perpendicular to c. Y moves furthest.", "The forces are those of its calculated antiferromagnetic order at 0 K.", "The remaining notes are on the crystal's structure and ground state.", "Without a U, the gap in r²SCAN of a compound with moments on an open d shell can be several times too narrow."]}, "run_times": {"this_property": ["r²SCAN single point, 109 runs (spin-polarised): from 45 s (24 atoms, 72 k-points) to 5.7 min (48 atoms, 36 k-points) on 16 vCPUs, summing to 4.0 h.", "PBEsol+U single point (24 atoms, 36 k-points, spin-polarised): 40 s on 4 vCPUs (AMD EPYC).", "PBEsol+U single point (24 atoms, 96 k-points, spin-polarised): 23 s on 16 vCPUs (AMD EPYC).", "PBEsol+U relaxation (24 atoms, 36 k-points, spin-polarised, 7 steps): 27 s on 16 vCPUs (AMD EPYC).", "PBEsol+U single point with band energies, 2 runs (24 atoms, 96 k-points, spin-polarised): 32 s (bands at 41 k-points) and 51 s (bands at 60 k-points) on 16 vCPUs (AMD EPYC).", "PBEsol+U DFPT permittivity and Born charges with their ground state (24 atoms, 45 k-points, 288-point k-mesh for the field's response in a reduced basis, spin-polarised): 10 min on 32 vCPUs (AMD EPYC).", "phonopy, phonon spectrum and thermal properties from given force constants (24 atoms): 10 s on 4 vCPUs (Intel Xeon).", "phonopy, phonon density of states from given force constants (24 atoms): 4 s on 4 vCPUs (Intel Xeon).", "phonopy, phonon dispersion from given force constants (24 atoms): 2 s on 4 vCPUs (Intel Xeon).", "Together these used 71 vCPU-hours."]}}